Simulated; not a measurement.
{"formula": "NaAsS2", "space_group": "P2_1/c", "property": "relaxed structure and ground state", "method": {"name": "vdW-DF3-opt2", "program": "VASP 6.6.1", "in_general": "The crystal is relaxed with density functional theory in VASP, a plane-wave PAW code, using vdW-DF3-opt2, a nonlocal van der Waals functional, with spin. DFT starts from a learned potential's guess (PET-MAD or PET-OMat) where that lies near the starting structure, and from the starting structure too where the guess goes far. A few collinear magnetic orders are tried wherever a moment survives, and the relaxation keeps the starting symmetry unless such an order lowers it. All this is at 0 K, for perfectly ordered crystals, without zero-point energy, spin–orbit coupling or a Hubbard U. VASP gives the energies, forces and stresses, and our own optimiser moves the atoms and the cell, with the stress corrected for the finite cutoff."}, "structure": {"cell": {"a": 5.768, "b": 11.372, "c": 5.557, "beta": 90.69}, "sites": [["Na", "4e", -0.0004, 0.124, 0.2627], ["As", "4e", 0.4466, 0.1434, 0.7512], ["S", "4e", 0.0678, 0.1256, 0.7647], ["S", "4e", 0.4927, 0.655, 0.1709]], "relaxed_in": "vdW-DF3-opt2", "starting_structure": "a measured one from the Crystallography Open Database", "before_relaxation": {"space_group": "P2_1/c", "cell": {"a": 5.859, "b": 11.291, "c": 5.569, "beta": 92.95}, "sites": [["Na", "4e", 0.0095, 0.1246, 0.2687], ["As", "4e", 0.4606, 0.1416, 0.7779], ["S", "4e", 0.0922, 0.1242, 0.7753], ["S", "4e", 0.4768, 0.6607, 0.1303]]}}, "values": {"volume_Å3_per_atom": 22.78, "density_g_per_cm3": 2.95, "formation_energy_eV_per_atom": -0.648, "band_gap_eV": 1.21, "least_direct_gap_eV": 1.35, "magnetic_order": "none"}, "measured": ["Measured at an unlisted temperature: a = 5.859 Å, b = 11.291 Å, c = 5.569 Å and β = 92.95° (Palazzi and Jaulmes, Acta Crystallographica B 33, 908, 1977; COD 2107325). The relaxed volume is 0.9% smaller. In the measured cell, the relaxed fractional coordinates put every atom within 0.25 Å of its measured place."], "notes_on_the_results": {"notes": ["Relaxed NaAsS₂: space group P2_1/c, 16 atoms in the primitive cell, 22.78 Å³ per atom, 2.95 g/cm³", "Neighbours: Na has 6 S at 2.80 to 2.97 Å [NaS₆ octahedron, angles 75 to 106°]. As has 3 S (1 at 2.20, 1 at 2.36 and 1 at 2.38 Å) [AsS₃ trigonal pyramid]. S1 has 1 As at 2.20 Å and 4 Na (1 at 2.80, 1 at 2.81 and 2 at 2.87 Å). S2 has 2 As at 2.36 and 2.38 Å (102° apart) and 2 Na at 2.89 and 2.97 Å. The shortest Na–Na distance is 3.86 Å.", "DFT ends in this structure both from the starting structure and from a learned potential's guess.", "Formation energy: −0.648 eV per atom, from bcc Na (space group Im-3m), grey As (space group R-3m) and orthorhombic S₈ (space group Fddd).", "Magnetism: no moments survive from a start with parallel spins.", "Band gap (vdW-DF3-opt2): 1.21 eV, indirect, from a point near k = (0.28, 0, −0.25) to the zone-boundary point k = (0.5, 0, 0). The least direct gap is 1.35 eV, at the zone-boundary point k = (0.5, 0, 0). Here k is in the reciprocal axes of the conventional cell."]}, "run_times": {"this_calculation": ["VASP, vdW-DF3-opt2 single point, 3 runs (16 atoms): from 48 s to 71 s (both of those: 16 k-points, spin-polarised, light settings) on 32 vCPUs, summing to 2.9 min.", "The learned potential PET-OMat, finite-difference Hessian to precondition DFT's relaxation, 3 runs (16 atoms): 9 to 10 s each on 4 vCPUs (AMD EPYC), summing to 29 s.", "VASP, vdW-DF3-opt2 relaxation, 3 runs (16 atoms, 4 steps): from 85 s (8 k-points) to 3.3 min (16 k-points) on 32 vCPUs, summing to 6.7 min.", "VASP, vdW-DF3-opt2 single point with band energies (16 atoms, 24 k-points, bands at 111 k-points): 2.4 min on 32 vCPUs (AMD EPYC).", "Together these used 6.5 vCPU-hours."]}}